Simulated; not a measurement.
{"formula": "Cs2SeS", "space_group": "P2_1/c", "property": "orbital make-up of the electronic states", "method": {"name": "r²SCAN+rVV10, with Löwdin's projections of the states", "program": "our DFT code", "known_error": "In our tests on 61 crystals, our DFT code and VASP agreed within 0.05 eV on a centre and 1 point on a share nine times in ten, but another choice of orbitals often changes a share by 10 to 60% of itself, and typically moves a centre by 0.1 eV, or by 0.3 for an early metal's d and 0.7 for a metal's p."}, "notes": ["Our DFT code projects the states on free atoms' orbitals, made orthogonal by Löwdin's method, and our own script averages over energy, so counts and shares are approximate.", "A shell's centre is the mean energy of the middle 80% of its filled states, over all its element's atoms, and its marks are the means around their 10% and 90% points. Its count includes its share of the bonds, so a formally empty shell has one too.", "Energies are from the valence-band top, and states are counted down to −17 eV. A shell may have gaps between its marks, so its centre is a mean and needn't be a level. Weight in a distant band can pull a mark far out, and the centre too.", "The shares of the highest filled and the lowest empty state are means over any states that are degenerate with them. Those within 0.3 eV can differ, since a flatter band nearby can outweigh that state.", "The rest of the states lies in shells that aren't named, such as most elements' outer s, or in no orbital, as between the atoms. At the lowest empty state it is so large that the named shells are a poor description. Most metals' empty p shells aren't projected on, so their neighbours' counts and shares take in part of that weight.", "The empty d shell of Cs isn't projected on, so the other atoms' shares take in part of that weight.", "These states are calculated without spin–orbit coupling, which would split Cs 5p and Se 4p.", "The remaining notes are on the crystal's structure and ground state.", "The gap in r²SCAN+rVV10 is typically 20 to 30% too narrow, by our tests."], "caution": "The crystal's structure or ground state is in some doubt; see the notes after the results.", "structure": {"cell": {"a": 8.595, "b": 5.982, "c": 12.328, "beta": 95.68}, "sites": [["Cs", "4e", -0.0009, 0.2188, 0.1195], ["Cs", "4e", 0.4324, 0.5326, 0.8483], ["Se", "4e", 0.3475, 0.549, 0.5541], ["S", "4e", 0.1929, 0.7117, 0.1404]], "relaxed_in": "r²SCAN+rVV10", "starting_structure": "a calculated one from the Alexandria database"}, "values": {"filled_shells": {"Cs 5p": {"electrons_per_atom": 6.0, "centre_eV": -8.67, "lower_mark_eV": -9.1, "upper_mark_eV": -8.3}, "Se 4p": {"electrons_per_atom": 4.7, "centre_eV": -1.77, "lower_mark_eV": -5.1, "upper_mark_eV": -0.2}, "S 3p": {"electrons_per_atom": 4.9, "centre_eV": -1.94, "lower_mark_eV": -4.7, "upper_mark_eV": -0.3}}, "shares_within_0.3_eV_of_the_valence_band_top_percent": {"Se 4p": 55, "S 3p": 39, "the rest": 6}, "shares_within_0.3_eV_of_the_conduction_band_bottom_percent": {"S 3p": 34, "Se 4p": 34, "the rest": 32}, "shares_of_the_highest_filled_state_percent": {"Se 4p": 57, "S 3p": 37, "the rest": 5}, "shares_of_the_lowest_empty_state_percent": {"Se 4p": 30, "S 3p": 29, "the rest": 41}}, "ground_state": {"method": "r²SCAN+rVV10", "program": "our DFT code", "energy_above_hull_meV_per_atom": 39, "magnetic_order": "none"}, "notes_on_the_results": {"notes": ["The highest energy at which Cs 5p holds most of the states is −8.25 eV, and the next band begins 4.15 eV above that.", "The remaining notes are on the crystal's structure and ground state.", "The crystal's relaxation moved far from the starting structure."]}, "run_times": {"this_property": ["Our DFT code, r²SCAN+rVV10 single point with density of states (16 atoms, 45 k-points, 350-point k-mesh for the density of states): 95 s on 16 vCPUs (Intel Xeon)."]}}